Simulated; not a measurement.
{"material": "amorphous Ta₀.₉Be₀.₁O₂.₃₅ on monolayer MoS₂", "family": "amorphous insulators on monolayer channels", "design": {"channel": "MoS2", "host": "Ta", "guest": "Be", "share": 0.1, "nitrogen": 0}, "what": "one periodic stack of amorphous Ta₀.₉Be₀.₁O₂.₃₅ and monolayer MoS₂, with two interfaces", "formula": "Be3Mo12Ta30H8O82S24", "method": "A stack is periodic, with one perfect trigonal prismatic sheet of 12 formula units between the two faces of a film of the insulator. The film was melted and quenched alone by the learned potential PET-MAD, with every mass set to 25 u, and four hydrogens on each face, which extra anions balance (two H₂O in an oxide). Restraints kept it within 21 Å, the anions apart, and each hydrogen on an anion near its face. That potential, with D3's dispersion, laid the sheet on the film and set the stack's height. Then r²SCAN+rVV10 relaxed its atoms for up to about eight steps at Γ, and r²SCAN at one other k-point lined up the sheet and the film's middle by the potentials at their atoms. The insulator's edges are medians over 6 cells of the glass alone, which PET-MAD quenched and r²SCAN relaxed. They are from PBE0 with 1/ε∞ of exact exchange, in one snapshot of PET-MAD's zero-point and 300 K vibrations. The sheet is cut from the 2H crystal, as r²SCAN+rVV10 relaxes that. Its edges are the free sheet's in HSE06, each moved as spin–orbit coupling moves r²SCAN's. The code is our DFT code, but for the crystal, the spin–orbit shifts and the glass's ε∞, which are VASP's.", "check_against_measurements": {"summary": "This method failed its check, against 20 barriers for holes by photoemission on MoS₂ and WS₂ of one or more layers. A change of insulator was 1.31 eV off (root mean square), where 0.5 was allowed and predicting no change gives 1.28. The values were 1.0 eV off, and the worst, one each of TiO₂ and ZnO, 2.5 eV. Three changes of channel on silica were 0.95 eV off, against 0.57. Six conduction edges by internal photoemission were from 0.4 eV too low to 1.4 eV too high. These figures are from before hydrogen was tethered to the anions in the melt. The channel's gap, which the barrier for electrons subtracts, is unchecked, as are the density, the permittivity and the bonds.", "properties": {}}, "caveats": ["The barriers rest on the dipoles of the film's faces, which the potential and the assumed amount of hydrogen set, and the standard errors leave that out. The potential feels no long-range field, and nothing keeps a film unpolarised. So a stack's barriers are for the film's middle, between faces whose own can differ by 2 eV. An insulator that is grown on a sheet may meet it quite differently, and its screening of the sheet's gap isn't included.", "A stack has a gap if r²SCAN gives it over 0.3 eV at its one k-point. The others are averaged in, and the mean is unsound if they are the majority.", "By our own rule, a cell is partly crystallised if its cations' strongest Bragg peak is over half a perfect crystal's. Glassy ones have 0.15 to 0.4 of it, and some lie between.", "The hybrid's gaps of these glasses can miss those of real films by about 2 eV either way. Silica's is 9.9 eV against a measured 8.9 (Afanas'ev and Stesmans, 2000).", "The quick quench leaves defects in some films, such as molecules of water, or silicon with under four anions."], "this_stack": {"electron_barrier_ev": 1.058, "hole_barrier_ev": 2.319, "r2scan_gap_at_one_k_point_ev": 2.116}, "mean_of_all_stacks": {"electron_barrier_ev": 1.167, "hole_barrier_ev": 2.209, "percent_with_a_gap": 100.0}, "partly_crystallised": false, "strongest_bragg_peak_of_the_cations": 0.239, "closest_pair_across_without_hydrogen": {"atoms": "S–O", "angstrom": 2.95}, "hydrogens_on_no_anion": 0, "oxygens_with_two_or_more_hydrogens": 2, "quench_ps": 14.4, "structure_from_learned_potential": {"lattice_angstrom": [[11.0, 0.0, 0.0], [-5.5, 9.526, 0.0], [0.0, 0.0, 25.187]], "sites_fractional": [["Mo", 0.1679, 0.672, 0.0689], ["S", 0.8343, 0.3376, 0.0072], ["S", 0.8329, 0.3381, 0.1309], ["Mo", 0.3342, 0.0054, 0.0683], ["S", 0.0007, 0.671, 0.0069], ["S", 0.0003, 0.672, 0.1299], ["Mo", 0.1671, 0.1718, 0.0687], ["S", 0.8335, 0.8376, 0.0065], ["S", 0.8331, 0.8375, 0.1301], ["Mo", 0.3338, 0.5037, 0.0689], ["S", 0.0002, 0.1729, 0.0076], ["S", 0.9996, 0.1709, 0.1305], ["Mo", 0.5007, 0.8404, 0.0678], ["S", 0.1685, 0.5043, 0.0085], ["S", 0.168, 0.5058, 0.131], ["Mo", 0.5003, 0.3377, 0.0685], ["S", 0.1667, 0.0052, 0.0067], ["S", 0.167, 0.0051, 0.1301], ["Mo", 0.6676, 0.6709, 0.0681], ["S", 0.3339, 0.3376, 0.007], ["S", 0.3342, 0.338, 0.1306], ["Mo", 0.8329, 0.0043, 0.0684], ["S", 0.5002, 0.6713, 0.0067], ["S", 0.5007, 0.674, 0.1284], ["Mo", 0.6671, 0.1715, 0.0686], ["S", 0.3334, 0.8386, 0.0064], ["S", 0.3346, 0.8395, 0.1301], ["Mo", 0.8334, 0.5038, 0.0687], ["S", 0.5011, 0.172, 0.0067], ["S", 0.5006, 0.1719, 0.1303], ["Mo", 0.0001, 0.8381, 0.0683], ["S", 0.6671, 0.5037, 0.0066], ["S", 0.6664, 0.5041, 0.13], ["Mo", 0.0001, 0.3382, 0.0696], ["S", 0.6677, 0.0061, 0.0065], ["S", 0.6666, 0.0051, 0.1301], ["O", 0.4833, 0.1761, 0.4589], ["O", 0.1455, 0.0983, 0.3542], ["O", 0.0369, 0.0399, 0.7079], ["O", 0.3178, 0.605, 0.4277], ["O", 0.5478, 0.3791, 0.2882], ["Ta", 0.3506, 0.118, 0.8129], ["Ta", 0.1013, 0.1502, 0.8593], ["O", 0.4211, 0.4499, 0.6031], ["Ta", 0.3904, 0.792, 0.6528], ["Ta", 0.4249, 0.4286, 0.7809], ["O", 0.714, 0.0125, 0.8766], ["O", 0.9337, 0.938, 0.5969], ["O", 0.0548, 0.0617, 0.4841], ["O", 0.9013, 0.222, 0.705], ["Ta", 0.5984, 0.0261, 0.5341], ["O", 0.5323, 0.7517, 0.6379], ["O", 0.9933, 0.5228, 0.2352], ["Ta", 0.0881, 0.9052, 0.712], ["O", 0.9139, 0.1609, 0.3966], ["O", 0.4597, 0.9835, 0.6591], ["O", 0.6605, 0.1248, 0.3927], ["O", 0.2672, 0.536, 0.5401], ["O", 0.9779, 0.0319, 0.2483], ["O", 0.974, 0.6134, 0.5643], ["O", 0.9781, 0.1122, 0.8016], ["O", 0.6996, 0.6754, 0.5874], ["Ta", 0.8039, 0.6779, 0.8146], ["O", 0.5462, 0.1366, 0.5713], ["O", 0.015, 0.4551, 0.4053], ["Ta", 0.6714, 0.5798, 0.2808], ["O", 0.8885, 0.892, 0.409], ["Ta", 0.8613, 0.2852, 0.4329], ["O", 0.7516, 0.3748, 0.4377], ["Ta", 0.8764, 0.0608, 0.7352], ["O", 0.4957, 0.2944, 0.7915], ["O", 0.7876, 0.297, 0.8616], ["O", 0.2773, 0.1478, 0.2661], ["O", 0.8274, 0.5657, 0.3283], ["Ta", 0.097, 0.0271, 0.5525], ["O", 0.305, 0.5116, 0.7945], ["O", 0.9562, 0.0233, 0.9006], ["O", 0.119, 0.6608, 0.3291], ["Ta", 0.0971, 0.9821, 0.2813], ["O", 0.5294, 0.6994, 0.5141], ["O", 0.3139, 0.8516, 0.3955], ["Ta", 0.0946, 0.3705, 0.5542], ["O", 0.4062, 0.4336, 0.7099], ["O", 0.1097, 0.218, 0.5724], ["O", 0.207, 0.6892, 0.6274], ["O", 0.4442, 0.4593, 0.8727], ["O", 0.2212, 0.983, 0.6554], ["Ta", 0.0017, 0.5825, 0.6334], ["O", 0.2943, 0.1274, 0.5679], ["O", 0.8496, 0.5128, 0.7786], ["O", 0.2458, 0.9823, 0.762], ["O", 0.4155, 0.8389, 0.565], ["O", 0.7018, 0.2299, 0.7624], ["O", 0.6216, 0.4327, 0.5305], ["O", 0.0033, 0.7034, 0.4178], ["Ta", 0.5362, 0.5432, 0.5481], ["O", 0.0147, 0.4111, 0.6093], ["Ta", 0.8429, 0.7068, 0.3853], ["O", 0.8249, 0.6543, 0.2358], ["O", 0.5448, 0.6087, 0.2414], ["O", 0.162, 0.3227, 0.894], ["O", 0.0541, 0.4905, 0.9046], ["Ta", 0.4744, 0.043, 0.4088], ["Ta", 0.1897, 0.579, 0.767], ["O", 0.865, 0.6037, 0.8712], ["Ta", 0.9335, 0.4822, 0.8461], ["O", 0.0653, 0.5249, 0.707], ["O", 0.1808, 0.6962, 0.4873], ["Ta", 0.4004, 0.1074, 0.623], ["O", 0.4713, 0.3661, 0.3952], ["O", 0.687, 0.6914, 0.3389], ["Ta", 0.859, 0.375, 0.73], ["O", 0.7087, 0.9778, 0.5773], ["Ta", 0.7387, 0.8496, 0.6171], ["O", 0.1313, 0.6553, 0.8188], ["Ta", 0.365, 0.7175, 0.5044], ["Be", 0.4322, 0.3882, 0.6563], ["Be", 0.0775, 0.7229, 0.5242], ["O", 0.8226, 0.438, 0.6661], ["Ta", 0.6729, 0.1132, 0.8279], ["Ta", 0.0255, 0.0839, 0.4117], ["Ta", 0.5926, 0.3857, 0.4571], ["O", 0.4862, 0.9177, 0.4721], ["O", 0.7383, 0.1514, 0.4917], ["O", 0.0706, 0.3082, 0.2509], ["O", 0.2561, 0.2401, 0.8003], ["O", 0.2297, 0.0777, 0.8727], ["O", 0.9969, 0.7337, 0.6729], ["O", 0.7093, 0.0076, 0.7739], ["O", 0.709, 0.5851, 0.4349], ["O", 0.9831, 0.3327, 0.4948], ["O", 0.4375, 0.4476, 0.4792], ["O", 0.4692, 0.2701, 0.6588], ["O", 0.6192, 0.5752, 0.7868], ["O", 0.4143, 0.1216, 0.3539], ["O", 0.3115, 0.3941, 0.3382], ["O", 0.4811, 0.0601, 0.8375], ["O", 0.0016, 0.3976, 0.7916], ["O", 0.7749, 0.8994, 0.6884], ["Be", 0.8024, 0.9386, 0.8793], ["O", 0.9488, 0.8084, 0.7715], ["Ta", 0.3362, 0.4414, 0.4132], ["O", 0.3329, 0.7283, 0.7244], ["O", 0.1761, 0.2898, 0.4324], ["Ta", 0.9899, 0.6541, 0.2738], ["O", 0.1014, 0.8699, 0.5318], ["O", 0.7669, 0.7952, 0.8544], ["O", 0.1147, 0.8448, 0.2422], ["O", 0.9845, 0.8314, 0.3266], ["Ta", 0.1476, 0.6648, 0.4023], ["Ta", 0.3814, 0.262, 0.3242], ["H", 0.1421, 0.354, 0.2777], ["H", 0.0347, 0.3722, 0.244], ["H", 0.0002, 0.1319, 0.2467], ["H", 0.5136, 0.632, 0.2093], ["H", 0.1393, 0.5787, 0.9097], ["H", 0.1134, 0.3771, 0.9005], ["H", 0.3525, 0.4332, 0.8883], ["H", 0.5104, 0.5527, 0.8849]]}, "structure_after_r2scan": {"lattice_angstrom": [[11.0, 0.0, 0.0], [-5.5, 9.526, 0.0], [0.0, 0.0, 25.187]], "sites_fractional": [["Mo", 0.1595, 0.6927, 0.0713], ["S", 0.8259, 0.3585, 0.0088], ["S", 0.8245, 0.3585, 0.1331], ["Mo", 0.325, 0.0254, 0.0708], ["S", 0.9929, 0.6918, 0.0086], ["S", 0.9919, 0.6921, 0.1322], ["Mo", 0.1583, 0.1921, 0.0709], ["S", 0.8244, 0.8577, 0.0087], ["S", 0.8256, 0.8584, 0.1329], ["Mo", 0.326, 0.5248, 0.0716], ["S", 0.9914, 0.1929, 0.0091], ["S", 0.991, 0.191, 0.133], ["Mo", 0.492, 0.8597, 0.0707], ["S", 0.1609, 0.5258, 0.0105], ["S", 0.1594, 0.5255, 0.1336], ["Mo", 0.4918, 0.3581, 0.0708], ["S", 0.1585, 0.026, 0.0087], ["S", 0.158, 0.0252, 0.1326], ["Mo", 0.6593, 0.6917, 0.0709], ["S", 0.3256, 0.3588, 0.0091], ["S", 0.3255, 0.3575, 0.1334], ["Mo", 0.8249, 0.0248, 0.0707], ["S", 0.492, 0.6917, 0.0091], ["S", 0.4927, 0.6934, 0.1324], ["Mo", 0.6588, 0.1922, 0.0707], ["S", 0.3251, 0.8589, 0.0088], ["S", 0.3258, 0.8597, 0.1332], ["Mo", 0.8256, 0.525, 0.0706], ["S", 0.4919, 0.1917, 0.0086], ["S", 0.492, 0.1917, 0.1329], ["Mo", 0.9917, 0.8586, 0.0704], ["S", 0.6586, 0.525, 0.0086], ["S", 0.6585, 0.524, 0.1325], ["Mo", 0.9918, 0.3588, 0.0715], ["S", 0.6586, 0.0255, 0.0086], ["S", 0.6589, 0.0258, 0.1328], ["O", 0.4931, 0.1645, 0.4597], ["O", 0.1563, 0.0887, 0.3594], ["O", 0.0391, 0.0447, 0.704], ["O", 0.3324, 0.6029, 0.4287], ["O", 0.5557, 0.3755, 0.2879], ["Ta", 0.3427, 0.1089, 0.8046], ["Ta", 0.0971, 0.1405, 0.8572], ["O", 0.4183, 0.4415, 0.6027], ["Ta", 0.3857, 0.7827, 0.6495], ["Ta", 0.4232, 0.4242, 0.7794], ["O", 0.7081, 0.007, 0.8709], ["O", 0.9352, 0.9256, 0.5978], ["O", 0.0673, 0.0557, 0.4895], ["O", 0.8981, 0.2165, 0.7018], ["Ta", 0.6072, 0.0199, 0.5342], ["O", 0.5348, 0.7514, 0.6379], ["O", 0.9943, 0.5228, 0.2374], ["Ta", 0.0867, 0.9069, 0.7026], ["O", 0.924, 0.1505, 0.4004], ["O", 0.428, 0.9679, 0.6579], ["O", 0.6733, 0.1209, 0.3934], ["O", 0.2734, 0.5282, 0.539], ["O", 0.978, 0.0314, 0.2548], ["O", 0.9744, 0.6015, 0.5592], ["O", 0.9741, 0.1055, 0.7993], ["O", 0.7014, 0.6612, 0.5914], ["Ta", 0.808, 0.6769, 0.8075], ["O", 0.5623, 0.1329, 0.5745], ["O", 0.0257, 0.4495, 0.4067], ["Ta", 0.6732, 0.5783, 0.2836], ["O", 0.8963, 0.8845, 0.4148], ["Ta", 0.8702, 0.2767, 0.4337], ["O", 0.7607, 0.3678, 0.4394], ["Ta", 0.8746, 0.0562, 0.7327], ["O", 0.491, 0.2866, 0.7863], ["O", 0.7794, 0.2923, 0.8565], ["O", 0.28, 0.1441, 0.2689], ["O", 0.8307, 0.5632, 0.3304], ["Ta", 0.1147, 0.0202, 0.559], ["O", 0.3014, 0.5048, 0.7927], ["O", 0.9508, 0.0234, 0.8994], ["O", 0.1223, 0.6593, 0.3303], ["Ta", 0.0993, 0.9813, 0.2855], ["O", 0.538, 0.6933, 0.5172], ["O", 0.3203, 0.8457, 0.397], ["Ta", 0.1043, 0.3593, 0.5547], ["O", 0.4046, 0.4289, 0.7084], ["O", 0.12, 0.2088, 0.5764], ["O", 0.2076, 0.67, 0.6218], ["O", 0.4385, 0.44, 0.8707], ["O", 0.1999, 0.9973, 0.6372], ["Ta", 0.0018, 0.571, 0.6282], ["O", 0.3202, 0.1361, 0.5566], ["O", 0.8484, 0.5092, 0.7741], ["O", 0.2488, 0.9834, 0.7479], ["O", 0.422, 0.8365, 0.5634], ["O", 0.6973, 0.2257, 0.7577], ["O", 0.6246, 0.4195, 0.5329], ["O", 0.0084, 0.6966, 0.4203], ["Ta", 0.5414, 0.5337, 0.5496], ["O", 0.0169, 0.3998, 0.6069], ["Ta", 0.8457, 0.7015, 0.3883], ["O", 0.8267, 0.6574, 0.2391], ["O", 0.5478, 0.6117, 0.2457], ["O", 0.165, 0.3152, 0.892], ["O", 0.0417, 0.4749, 0.9026], ["Ta", 0.4858, 0.0352, 0.4087], ["Ta", 0.1857, 0.5709, 0.7644], ["O", 0.8654, 0.604, 0.8654], ["Ta", 0.9304, 0.4774, 0.8435], ["O", 0.0626, 0.5174, 0.7036], ["O", 0.1901, 0.6914, 0.4874], ["Ta", 0.4043, 0.1086, 0.617], ["O", 0.4786, 0.356, 0.3972], ["O", 0.6872, 0.6836, 0.344], ["Ta", 0.8571, 0.3702, 0.7261], ["O", 0.717, 0.9702, 0.5758], ["Ta", 0.742, 0.8397, 0.6168], ["O", 0.1266, 0.6481, 0.8156], ["Ta", 0.3732, 0.7093, 0.503], ["Be", 0.4302, 0.3809, 0.6556], ["Be", 0.0834, 0.7159, 0.5218], ["O", 0.8219, 0.4325, 0.6615], ["Ta", 0.6654, 0.1082, 0.8231], ["Ta", 0.0376, 0.0766, 0.4175], ["Ta", 0.6013, 0.3769, 0.4593], ["O", 0.502, 0.9097, 0.4712], ["O", 0.7475, 0.1479, 0.4923], ["O", 0.0655, 0.3052, 0.2595], ["O", 0.2532, 0.2349, 0.7972], ["O", 0.2153, 0.0553, 0.8635], ["O", 0.0115, 0.7326, 0.665], ["O", 0.7046, 0.0047, 0.769], ["O", 0.7161, 0.5767, 0.4387], ["O", 0.9935, 0.3199, 0.4951], ["O", 0.4484, 0.4425, 0.4801], ["O", 0.4681, 0.2641, 0.657], ["O", 0.6185, 0.57, 0.7853], ["O", 0.4307, 0.1173, 0.3533], ["O", 0.3229, 0.3883, 0.3396], ["O", 0.4719, 0.0509, 0.8306], ["O", 0.9967, 0.3911, 0.7887], ["O", 0.7767, 0.8894, 0.6884], ["Be", 0.8016, 0.9383, 0.874], ["O", 0.9488, 0.8032, 0.7603], ["Ta", 0.3472, 0.4361, 0.4143], ["O", 0.3273, 0.7185, 0.721], ["O", 0.188, 0.2858, 0.435], ["Ta", 0.9925, 0.6555, 0.2754], ["O", 0.1125, 0.863, 0.534], ["O", 0.7805, 0.8029, 0.8454], ["O", 0.1181, 0.8461, 0.2452], ["O", 0.9858, 0.8271, 0.3299], ["Ta", 0.151, 0.6588, 0.4029], ["Ta", 0.3932, 0.2563, 0.3253], ["H", 0.1438, 0.354, 0.2834], ["H", 0.0342, 0.3717, 0.2504], ["H", 0.9989, 0.1312, 0.2527], ["H", 0.5189, 0.649, 0.2167], ["H", 0.1186, 0.5581, 0.9182], ["H", 0.1126, 0.3642, 0.9006], ["H", 0.3479, 0.4167, 0.887], ["H", 0.5129, 0.5173, 0.8899]]}, "definitions": "The barrier for holes is the channel's valence edge less the insulator's, and that for electrons is the insulator's conduction edge less the channel's. By our own rule, the glass's valence edge passes over one filled level for every 20 anions, which in oxides usually puts it 0.2 to 0.7 eV under the highest, and with nitrogen can put it further. Its conduction edge passes over up to as many empty levels that are spread over fewer than ten atoms.", "run_times": ["r²SCAN and HSE06 on the channel in our DFT code, 2 runs (3 to 12 atoms): 8 to 30 s each on 16 vCPUs (AMD EPYC, Intel Xeon).", "melt, quench and vibrations of the glass with PET-MAD, 6 runs (97 atoms): 1,395 to 1,918 s each on 4 vCPUs (AMD EPYC).", "r²SCAN relaxation of the glass in our DFT code, 6 runs (97 atoms): 263 to 558 s each on 16 vCPUs (AMD EPYC, Intel Xeon).", "levels of the glass in our DFT code, once with HSE06 and twice with dielectric-dependent PBE0, 6 runs (97 atoms): 185 to 330 s each on 16 vCPUs (AMD EPYC).", "melt and quench of the film with PET-MAD, 16 runs (123 atoms): 1,360 to 2,225 s each on 4 vCPUs (AMD EPYC).", "relaxation of the sheet on the film with PET-MAD and D3, 16 runs (159 atoms): 484 to 1,127 s each on 4 vCPUs (AMD EPYC).", "r²SCAN+rVV10 relaxation of the stack in our DFT code, 16 runs (159 atoms): 62 to 156 s each on 16 vCPUs (AMD EPYC, Intel Xeon)."]}